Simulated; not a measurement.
{"formula": "AgNiTiS3", "space_group": "P2_1/m", "property": "relaxed structure and formation energy", "method": {"name": "r²SCAN", "program": "dft", "known_error": "On magnetic metals in our tests, it missed measured formation enthalpies by 0.08 eV per atom and volumes by 2% on average. Its competing phases and elements may have used any of our builds. Put on one zero, their energies agreed within 0.13 meV per atom in nine of ten, but about one magnetic run in fifty ended in another state."}, "notes": ["DFT took every step of the relaxation. No distortion of lower symmetry was looked for, except any that an order of spins or orbitals brings, so the crystal may be unstable against one.", "The hull is built from a list of measured and predicted phases of these elements, in the same method. Most of those were relaxed by a learned potential and then loosely by DFT, which in a few left the potential's cell as it was.", "In our tests the cohesive energies of 22 transition metals missed by 0.4 eV per atom on average, and a compound carries its elements' errors in proportion.", "The states at the Fermi level are averaged over about 0.1 eV.", "A label such as S1 counts that element's sites, in the structure's order.", "Our list of phases has no other structure of this formula, so none was compared.", "Without a U, r²SCAN can turn an insulating sulfide or selenide with moments into a metal, as r²SCAN did GaV₄S₈ in our tests, though most such metals had no gap in HSE06 either.", "r²SCAN can give a metal moments that are too large, or that the real one lacks, and can choose the wrong order."], "caution": "Some of these results are doubtful; see the notes after them.", "structure": {"cell": {"a": 7.764, "b": 3.454, "c": 8.391, "beta": 106.67}, "sites": [["Ag", "2e", 0.1193, 0.25, 0.139], ["Ni", "2e", 0.4234, 0.25, 0.8913], ["Ti", "2e", 0.8032, 0.25, 0.3387], ["S", "2e", 0.3881, 0.25, 0.6233], ["S", "2e", 0.7211, 0.25, 0.0338], ["S", "2e", 0.9534, 0.25, 0.6498]], "relaxed_in": "r²SCAN", "before_relaxation": {"source": "a calculated one from the Alexandria database", "space_group": "P2_1/m", "cell": {"a": 7.904, "b": 3.446, "c": 8.424, "beta": 107.29}, "sites": [["Ag", "2e", 0.1138, 0.25, 0.1392], ["Ni", "2e", 0.4209, 0.25, 0.8885], ["Ti", "2e", 0.8027, 0.25, 0.3362], ["S", "2e", 0.3835, 0.25, 0.6201], ["S", "2e", 0.715, 0.25, 0.0286], ["S", "2e", 0.9562, 0.25, 0.6492]]}}, "values": {"formation_energy_eV_per_atom": -0.829, "energy_above_hull_meV_per_atom": 84, "cohesive_energy_eV_per_atom": 4.34, "band_gap_eV": 0.0, "states_at_fermi_level_per_eV_per_atom": 0.45, "unenhanced_sommerfeld_coefficient_mJ_per_K2_per_mol_of_atoms": 1.05, "density_g_per_cm3": 4.79, "volume_Å3_per_atom": 17.96, "magnetic_order": "ferromagnetic", "kind_of_order_is_decided_in_this_method": false, "net_moment_μB_per_formula_unit": 0.78, "dimensions_of_bonding": 3, "is_polar": false, "nearest_neighbours_Å": {"Ni–S": 2.19, "Ti–S": 2.36, "Ag–S": 2.65}, "neighbours": {"Ag": "5 S (2 at 2.65, 2 at 2.77 and 1 at 2.96 Å), 2 Ag at 3.06 Å and 1 Ti at 3.35 Å", "Ni": "4 S (1 at 2.19, 2 at 2.25 and 1 at 2.28 Å), 2 Ni at 2.55 Å and 2 Ti at 2.80 Å [NiS₄ tetrahedron, angles 101 to 112°]", "Ti": "6 S (2 at 2.36, 1 at 2.45 and 3 at 2.54 Å), 2 Ni at 2.80 Å, 1 Ag at 3.35 Å and 2 Ti at 3.45 Å [TiS₆ octahedron, angles 81 to 99°]", "S1": "1 Ni at 2.19 Å and 2 Ti at 2.36 Å", "S2": "3 Ni (2 at 2.25 and 1 at 2.28 Å), 1 Ti at 2.45 Å and 3 Ag (2 at 2.77 and 1 at 2.96 Å)", "S3": "3 Ti at 2.54 Å and 2 Ag at 2.65 Å"}, "shortest_distances_of_other_pairs_Å": {"Ag–Ni": 3.56}, "lowest_mixture_of_other_formulas": [{"formula": "AgTi4S8", "space_group": "C2/m", "share_of_atoms": 0.542, "formation_energy_eV_per_atom": -1.387, "structure_is_by_analogy": true}, {"formula": "NiS", "space_group": "P6_3/mmc", "share_of_atoms": 0.333, "formation_energy_eV_per_atom": -0.486}, {"formula": "Ag", "share_of_atoms": 0.125}], "energy_above_that_mixture_meV_per_atom": 84, "lower_form_from_a_second_start": {"space_group": "P2_1/m", "cell": {"a": 7.411, "b": 3.449, "c": 9.754, "beta": 89.33}, "sites": [["Ag", "2e", -0.029, 0.75, 0.3692], ["Ni", "2e", 0.5323, 0.25, 0.9064], ["Ti", "2e", 0.4786, 0.25, 0.3183], ["S", "2e", 0.3386, 0.25, 0.5654], ["S", "2e", 0.6587, 0.25, 0.1203], ["S", "2e", 0.7351, 0.25, 0.7356]]}}, "notes_on_the_results": {"notes": ["Another state ties with parallel spins, which are shown by convention.", "A second start reached a lower form with another magnetic state, so the kind of order isn't decided.", "Through its 5 S, Ag shares a face with 1 Ti, edges with 4 Ag and 1 Ni, and corners with 7 Ni and 6 Ti. Through its 4 S, Ni shares edges with 1 Ag, 2 Ni and 2 Ti, and corners with 7 Ag, 2 Ni (Ni–S–Ni 101°) and 1 Ti. Through its 6 S, Ti shares a face with 1 Ag, edges with 2 Ni and 4 Ti, and corners with 6 Ag and 1 Ni.", "Started from a learned potential's guess instead, DFT relaxes the crystal into another form, with space group P2_1/m and 20.78 Å³ per atom, which is 25 meV per atom lower, and which the energy above the hull doesn't count. That form is antiferromagnetic, with moments of up to 0.82 μB within atomic spheres.", "Neighbours in that form: Ag has 2 S at 2.37 and 2.40 Å (170° apart) and 2 Ag at 3.11 Å. Ni has 4 S (1 at 2.23, 2 at 2.25 and 1 at 2.30 Å), 2 Ni at 2.55 Å and 2 Ti at 2.79 Å [NiS₄ tetrahedron, angles 100 to 114°]. Ti has 6 S at 2.34 to 2.61 Å, 2 Ni at 2.79 Å and 2 Ti at 3.45 Å [TiS₆ octahedron, uneven bonds, angles 78 to 101°]. S1 has 1 Ag at 2.37 Å and 3 Ti (2 at 2.48 and 1 at 2.61 Å). S2 has 3 Ni (2 at 2.25 and 1 at 2.30 Å) and 1 Ti at 2.34 Å. S3 has 1 Ni at 2.23 Å, 1 Ag at 2.40 Å and 2 Ti at 2.40 Å.", "The other values and the later notes are of the crystal, and not of that form.", "The formation energy is relative to fcc Ag, ferromagnetic fcc Ni, ω-Ti (lower in r²SCAN than its usual form) and orthorhombic S₈.", "The magnetic order is undecided, since the lowest states are too close to rank with confidence."]}, "run_times": {"relaxation_and_ground_state": ["The learned potential PET-OMat, first guess at the structure, which DFT may not use (12 atoms): 12 s on 4 vCPUs (AMD EPYC).", "r²SCAN single point, 4 runs (12 atoms): from 12 s to 24 s (both of those: 48 k-points, spin-polarised) on 4 vCPUs, summing to 81 s.", "r²SCAN single point, 38 runs: from 7 s (12 atoms, 420 k-points) to 2.6 min (48 atoms, 96 k-points, spin-polarised) on 16 vCPUs, summing to 23 min.", "r²SCAN relaxation, 9 runs: from 8 s (12 atoms, 72 k-points, spin-polarised, 5 steps) to 2.0 min (12 atoms, 180 k-points, spin-polarised, 28 steps) on 16 vCPUs, summing to 8.2 min.", "r²SCAN single point, 5 runs (spin-polarised, light settings): from 57 s (24 atoms, 108 k-points) to 8.2 min (24 atoms, 84 k-points) on 16 vCPUs, summing to 13 min.", "r²SCAN single point with band energies (12 atoms, 420 k-points, bands at 306 k-points, spin-polarised): 35 s on 16 vCPUs (AMD EPYC).", "Together these used 12 vCPU-hours."]}}